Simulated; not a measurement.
{"formula": "K4YNp3O12", "space_group": "Im-3m", "property": "effective masses", "method": {"name": "r²SCAN without spin–orbit coupling or phonons, as the bare bands' conductivity masses, averaged over each edge's carriers at 300 K", "program": "The DFT code and BoltzTraP2 26.3.1"}, "notes": ["The distance to the next band is the least at one k-point, among the states within 0.1 eV of the edge.", "The masses are averaged over magnetic domains.", "The moments are held in their order, which a real crystal may have lost at 300 K. Another order, even of nearly the same energy, can halve or double a heavy mass.", "The calculated cell is nearly 8 copies of a smaller one. That folds the bands, so the next band can be the same one, brought from another wavevector.", "In reality an actinide's 5f bands are much changed by spin–orbit coupling and by correlation, which are left out, so the figures for any edge that is made of them are only a rough guide.", "The remaining notes are on the crystal's structure and ground state.", "A partly filled 5f shell has several states in r²SCAN, and a calculation can end in one that is up to 0.1 eV per atom above the lowest, with another gap and another ranking of the magnetic orders.", "The ground state's moments on neptunium are the spins alone, without the orbital moments that spin–orbit coupling brings. The real moments on neptunium, and their order, may be quite different, or they may vanish.", "r²SCAN puts the filled 5f levels of neptunium too high and the empty ones too low, so the real gap may be much wider than r²SCAN's, as it was by 1.5 to 2 eV in our tests of three dioxides.", "With spin–orbit coupling a gap in r²SCAN is usually too narrow, so it needn't be nearer the real one than the gap without.", "r²SCAN can choose the wrong magnetic order, or give one to a crystal that really has none."], "caution": "Some of these results are doubtful; see the notes after them.", "structure": {"cell": {"a": 8.527}, "sites": [["K", "8c", 0.25, 0.25, 0.25], ["Y", "2a", 0, 0, 0], ["Np", "6b", 0, 0.5, 0.5], ["O", "12d", 0.25, 0, 0.5], ["O", "12e", 0.2656, 0, 0]], "relaxed_in": "r²SCAN", "starting_structure": "a calculated one from the Alexandria database"}, "values": {"electron_mass_mₑ": 3.3, "electron_density_of_states_mass_mₑ": 4.7, "effective_density_of_conduction_states_at_300_K_per_cm3": 2.6e+20, "distance_to_the_next_conduction_band_of_its_spin_eV": 0.0, "hole_mass_mₑ": 7.9, "hole_density_of_states_mass_mₑ": 5.7, "effective_density_of_valence_states_at_300_K_per_cm3": 3.4e+20, "distance_to_the_next_valence_band_of_its_spin_eV": 0.47}, "ground_state": {"method": "r²SCAN", "program": "dft", "energy_above_hull_meV_per_atom": 8, "magnetic_order": "antiferromagnetic"}, "notes_on_the_results": {"notes": ["Spin–orbit coupling, which is left out, takes much of r²SCAN's gap, so the real masses may be far from these, and even several times lighter.", "Two bands of one spin meet at the conduction bottom, to within 5 meV.", "The gap of these bands, 0.43 eV, is well under HSE06's, 2.69, so their edges may be other states than the real ones, or have other shapes.", "The remaining notes are on the crystal's structure and ground state.", "In its magnetic order, a distortion shifts atoms by up to 0.07 Å, which is averaged out in the structure that is given."], "on_the_method": {"known_error": "We have no test on magnets or on bands as narrow as its electrons' and holes', whose masses depend strongly on the functional, and whose real carriers often hop as small polarons."}}, "run_times": {"this_property": ["r²SCAN single point with band energies, 4 runs (40 atoms, 54 k-points, spin-polarised): from 71 s (bands at 18 k-points) to 8.8 min (bands at 320 k-points) on 16 vCPUs, summing to 20 min.", "BoltzTraP2, band interpolation and Boltzmann transport (40 atoms, 16 bands, 126 irreducible k-points): 3 s on 4 vCPUs (AMD EPYC).", "Together these used 5.2 vCPU-hours."]}}